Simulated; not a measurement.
{"formula": "Ca2LaPt2", "space_group": "P2_1/m", "property": "optical response and colour of a metal", "method": {"name": "r²SCAN", "program": "dft", "known_error": "In our tests on 21 metals, its reflectance near 633 nm missed the measured one by 4 percentage points in the median, but by 19 to 28 in copper, TiN and AuAl₂, and in an earlier test by 38 in VN."}, "notes": ["The spectrum is that of independent particles, without local fields or spin–orbit coupling. The free electrons' damping isn't calculated, but taken as 0.1 eV. The transitions between bands are smeared by 0.1 eV, and their lifetimes, which would smooth peaks and dips, are left out.", "A reflectance is a flat surface's at normal incidence, and the colour is that of its mirror reflection in daylight. They and ε are means over polarisations. The film is free-standing and has that mean ε, and the sunlight is AM1.5G. The sphere is far smaller than the wavelength, and a value for a range is a mean over photon energy. The dip is the lowest clear local minimum from 390 to 750 nm, and its place is only rough.", "r²SCAN misplaces the f levels of La, so the transitions from or to them are unreliable.", "The lowest plasmon is taken as the first energy at which ε₁ rises through zero with an ε₂ under 2, or under 5 if that zero is sharp. The strongest peak of energy loss can lie far higher. Over 8 eV ε₁ often grazes zero, so the plasmon can be many eV wide, and another zero could have counted. Its energy hasn't been tested against measurement."], "structure": {"cell": {"a": 5.762, "b": 4.421, "c": 11.17, "beta": 101.51}, "sites": [["Ca", "2e", 0.0498, 0.25, 0.2853], ["Ca", "2e", 0.7123, 0.25, 0.9624], ["La", "2e", 0.4085, 0.25, 0.6282], ["Pt", "2e", 0.503, 0.25, 0.1879], ["Pt", "2e", 0.8558, 0.25, 0.5294]], "relaxed_in": "r²SCAN", "starting_structure": "a calculated one from the Alexandria database"}, "values": {"unscreened_plasma_energy_of_free_electrons_eV": 2.68, "least_unscreened_plasma_energy_over_polarisations_eV": 2.43, "polarisation_of_plasmon_and_onset": "in the direction in which the crystal conducts best", "lowest_plasmon_eV": 10.91, "interband_onset_eV": null, "reflectance_percent": {"450 nm": 33, "550 nm": 47, "633 nm": 49, "650 nm": 50}, "permittivity_at_633_nm": {"ε1": -2.6, "ε2": 11}, "dip_in_reflectance": {"wavelength_nm": 450, "reflectance_percent": 33}, "interband_ε2": {"0.5 eV": 50, "0.75 eV": 39, "1 eV": 32, "1.25 eV": 24, "1.5 eV": 17, "2 eV": 11, "3 eV": 8.5, "5 eV": 6.4}, "plasmonic_quality_−ε1/ε2_at_633_nm": 0.23, "colour_CIELAB": {"L*": 73, "a*": -1, "b*": 12, "C*": 12}, "sunlight_absorbed_by_an_opaque_piece_percent": 47, "daylight_through_a_10_nm_film_percent": 42, "width_of_hyperbolic_range_eV": 0.0, "absorption_of_a_small_sphere_in_water_um2_per_um3": {"400 to 700 nm": 24, "700 to 1350 nm": 7.7}, "mean_interband_ε2_from_800_to_2500_nm": 31}, "ground_state": {"method": "r²SCAN", "program": "dft", "energy_above_hull_meV_per_atom": 28, "magnetic_order": "none"}, "notes_on_the_results": {"notes": ["The free electrons' plasma energy is 2.68 eV (2.9 along b, 2.7 at 34° from c and 2.4 at 46° from a). The plasmon is given for light polarised in the direction in which the crystal conducts best. That polarisation's ε₁ first rises through zero at 0.75 eV, but with an ε₂ of 36 that is too damped to count as a plasmon. The lowest zero that is sharp, or has little loss, is the plasmon at 10.91 eV.", "For light polarised in the direction in which the crystal conducts best, the ε₂ of the transitions between bands is already over 1 at 0.3 eV, the lowest energy that is looked at, so no onset is given. A clear window, in which it stays under 1 just above the plasmon, is looked for only where the plasmon lies under 5 eV.", "At 633 nm, by axis, ε is −4.3 + 13i along b, −3.9 + 11i at 44° from c and 0.44 + 9.5i at 32° from a. Depending on the polarisation, the reflectance runs from 41 to 54%, a contrast of 13 points.", "Between 0.5 and 5 eV, a small sphere of it in water absorbs with its most prominent peak at 2.40 eV, where its cross-section for each volume is 31 μm² per μm³ and ε is −1.6 + 5.2i for the polarisation that absorbs most. By 5 eV that cross-section has risen further, to 67. The sphere's plasmon needs ε₁ near −3.5 and a small ε₂.", "From 2.96 eV to 4.47 eV, ε₁ is negative for one polarisation and positive for another, and that is the widest of several such stretches. But to count as hyperbolic it has to be larger in size than ε₂ in both, and no such range is 0.05 eV wide. Within that stretch it comes nearest at 3.72 eV, where ε is −1.0 + 7.5i along b and 1.9 + 9.4i at 7° from c."]}, "run_times": {"this_property": ["r²SCAN single point with independent-particle optics (10 atoms, 216 k-points, 209 bands, k·p interpolation between the k-points): 68 s on 16 vCPUs (AMD EPYC)."]}}